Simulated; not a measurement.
{"formula": "Ba2CuIr3O12", "space_group": "P-1", "property": "relaxed structure and formation energy", "method": {"name": "r²SCAN+U (U = 3 eV on Cu)", "program": "dft", "known_error": "On oxides, oxysalts and halides of mono- and divalent Cu in our tests, each left out of the fit of its elements' energies, it missed measured formation enthalpies by 0.02 eV per atom on average. Its competing phases and elements may have used any of our builds. Put on one zero, their energies agreed within 0.13 meV per atom in nine of ten, but about one magnetic run in fifty ended in another state."}, "notes": ["A learned potential took the relaxation's first steps, and DFT finished it. No distortion of lower symmetry was looked for, except any that an order of spins or orbitals brings, so the crystal may be unstable against one.", "The values leave out spin–orbit coupling.", "The hull is built from a list of measured and predicted phases of these elements, in the same method. Most of those were relaxed by a learned potential and then loosely by DFT, which in a few left the potential's cell as it was.", "The energies of the metals with a U, and of O₂, F₂ and Cl₂, each have a shift that is fitted to measured formation enthalpies.", "The states at the Fermi level are averaged over about 0.1 eV.", "A label such as Ir1 counts that element's sites, in the structure's order.", "The formation energy is relative to bcc Ba, Cu's fitted energy, fcc Ir and O₂'s fitted energy.", "Our list of phases has no other structure of this formula, so none was compared.", "The magnetic orders were compared without spin–orbit coupling, which is strong on Ir, and can change which is lowest.", "r²SCAN+U can choose the wrong magnetic order, or give one to a crystal that really has none."], "caution": "Some of these results are doubtful; see the notes after them.", "values": {"formation_energy_eV_per_atom": -1.408, "energy_above_hull_meV_per_atom": 29, "band_gap_eV": 0.0, "states_at_fermi_level_per_eV_per_atom": 0.31, "unenhanced_sommerfeld_coefficient_mJ_per_K2_per_mol_of_atoms": 0.73, "density_g_per_cm3": 7.89, "volume_Å3_per_atom": 12.95, "magnetic_order": "ferrimagnetic", "kind_of_order_is_decided_in_this_method": false, "net_moment_μB_per_formula_unit": 0.14, "formation_energy_with_spin_orbit_eV_per_atom": null, "band_gap_with_spin_orbit_eV": null, "states_at_fermi_level_with_spin_orbit_per_eV_per_atom": null, "dimensions_of_bonding": 3, "is_polar": false, "nearest_neighbours_Å": {"Ir–O": 1.78, "Cu–O": 1.85, "Ba–O": 2.59}, "neighbours": {"Ba": "12 O at 2.59 to 3.43 Å [1 more O at 3.80 Å]", "Cu": "6 O (2 at 1.85, 2 at 1.92 and 2 at 2.51 Å)", "Ir1 and Ir3": "6 O at 1.78 to 2.02 Å [IrO₆ octahedron, uneven bonds, angles 78 to 102°]", "Ir2": "6 O (2 at 1.94 and 4 at 1.95 Å) [IrO₆ octahedron, angles 76 to 104°]", "O1": "1 Cu at 1.85 Å, 1 Ir at 1.95 Å (Cu–O–Ir 132°) and 2 Ba at 2.87 and 2.90 Å", "O2": "1 Ir at 1.78 Å and 2 Ba at 2.59 and 2.68 Å", "O3": "1 Ir at 1.89 Å, 1 Cu at 1.92 Å (Ir–O–Cu 112°) and 1 Ba at 3.00 Å", "O4": "2 Ir at 1.91 and 1.95 Å (127° apart) and 2 Ba at 2.70 and 2.98 Å", "O5": "2 Ir at 1.96 and 1.99 Å (129° apart), 1 Cu at 2.51 Å and 1 Ba at 2.87 Å", "O6": "2 Ir at 1.94 and 2.02 Å (123° apart) and 3 Ba (1 at 3.00, 1 at 3.18 and 1 at 3.34 Å)"}, "shortest_distances_of_other_pairs_Å": {"Cu–Ir": 3.16, "Ir–Ir": 3.45, "Ba–Ir": 3.62, "Ba–Cu": 3.91}, "lowest_mixture_of_other_formulas": [{"formula": "Ba4Ir6O19", "space_group": "I23", "share_of_atoms": 0.806, "formation_energy_eV_per_atom": -1.671, "structure_is_by_analogy": true}, {"formula": "CuO", "space_group": "C2/c", "share_of_atoms": 0.111, "formation_energy_eV_per_atom": -0.813, "structure_is_from": "the Materials Project"}, {"formula": "O2", "share_of_atoms": 0.083}], "energy_above_that_mixture_meV_per_atom": 29}, "structure": {"cell": {"a": 6.316, "b": 6.898, "c": 6.983, "alpha": 61.76, "beta": 88.29, "gamma": 63.35}, "sites": [["Ba", "2i", 0.1253, 0.2713, 0.3365], ["Cu", "1a", 0, 0, 0], ["Ir", "1d", 0.5, 0, 0], ["Ir", "1e", 0.5, 0.5, 0], ["Ir", "1h", 0.5, 0.5, 0.5], ["O", "2i", 0.1606, 0.7025, 0.9951], ["O", "2i", 0.2015, 0.5394, 0.4773], ["O", "2i", 0.2083, 0.103, 0.8225], ["O", "2i", 0.3462, 0.3132, 0.9932], ["O", "2i", 0.3725, 0.8592, 0.2594], ["O", "2i", 0.4267, 0.6771, 0.6754]], "relaxed_in": "r²SCAN+U (U = 3 eV on Cu)", "before_relaxation": {"source": "a calculated one from the Alexandria database", "space_group": "R-3m", "cell": {"a": 7.215, "c": 16.704}, "sites": [["Ba", "6c", 0, 0, 0.3828], ["Cu", "3a", 0, 0, 0], ["Ir", "9d", 0.5, 0, 0.5], ["O", "18h", 0.1414, 0.8586, 0.1849], ["O", "18h", 0.141, 0.859, 0.9445]]}}, "notes_on_the_results": {"notes": ["The crystal's relaxation moved far from the starting structure.", "The crystal's relaxation began in space group R-3m with 18 atoms in the primitive cell, and didn't keep that symmetry.", "Through its 12 O, Ba shares faces with 2 Ba and 2 Ir, edges with 2 Ba, 2 Cu and 5 Ir, and corners with 2 Ba, 1 Cu and 2 Ir. Through its 6 O, Cu shares edges with 4 Ba and 2 Ir, and corners with 2 Ba and 4 Ir. Through its 6 O, Ir1 shares edges with 4 Ba and 2 Cu, and corners with 2 Ba and 4 Ir (Ir–O–Ir 127 to 129°). Through its 6 O, Ir2 shares faces with 4 Ba, and corners with 2 Ba, 2 Cu and 4 Ir (Ir–O–Ir 123 to 127°). Through its 6 O, Ir3 shares edges with 6 Ba, and corners with 2 Cu and 4 Ir (Ir–O–Ir 123 to 129°).", "The magnetic order is undecided, since the lowest states are too close to rank with confidence.", "Occupations of the d shells' natural orbitals, out of 1 for each spin, with U = 3 eV on Cu: Cu, majority 1.00, 0.99 × 2, 0.98, 0.73 and minority 1.00, 0.99, 0.98 × 2, 0.63.", "The crystal comes out as a metal with its U, which suits insulators: a U favours moments, and an order of charges or orbitals that would open a gap can be missed."]}, "run_times": {"relaxation_and_ground_state": ["The learned potential PET-MAD, first guess at the structure, which DFT may not use (18 atoms): 10 s on 4 vCPUs (Intel Xeon).", "r²SCAN+U single point (18 atoms, 50 k-points, spin-polarised): 1.9 min on 4 vCPUs (Intel Xeon).", "r²SCAN+U single point, 7 runs (spin-polarised, light settings): from 75 s (18 atoms, 80 k-points) to 3.9 min (36 atoms, 40 k-points) on 16 vCPUs, summing to 14 min.", "r²SCAN+U relaxation, 15 runs (spin-polarised): from 23 s (18 atoms, 243 k-points, 10 steps) to 9.4 min (18 atoms, 180 k-points, 21 steps) on 16 vCPUs, summing to 43 min.", "r²SCAN+U single point, 10 runs (18 atoms): from 6 s (80 k-points, light settings) to 71 s (48 k-points, spin-polarised) on 4 vCPUs, summing to 3.8 min.", "r²SCAN+U single point, 33 runs (spin-polarised): from 7 s (18 atoms, 80 k-points, light settings) to 2.5 min (36 atoms, 42 k-points, light settings) on 16 vCPUs, summing to 17 min.", "r²SCAN+U relaxation, 2 runs (36 atoms, 108 k-points, spin-polarised, 14 steps): 5.3 to 14 min each on 16 vCPUs.", "r²SCAN+U single point, 17 runs (spin-polarised): from 18 s (18 atoms, 96 k-points, light settings) to 9.4 min (36 atoms, 192 k-points) on 16 vCPUs (Intel Xeon), summing to 30 min.", "r²SCAN+U relaxation (36 atoms, 90 k-points, spin-polarised, 7 steps): 3.1 min on 16 vCPUs (Intel Xeon).", "r²SCAN+U single point with band energies (18 atoms, 392 k-points, bands at 544 k-points, spin-polarised): 2.5 min on 16 vCPUs (AMD EPYC).", "r²SCAN+U single point with density of states (18 atoms, 100 k-points, 800-point k-mesh for the density of states, spin-polarised): 44 s on 16 vCPUs (AMD EPYC).", "r²SCAN+U+SOC single point with density of states (18 atoms, 100 k-points, 800-point k-mesh for the density of states): 7.2 min on 16 vCPUs (Intel Xeon).", "Together these used 37 vCPU-hours."]}}